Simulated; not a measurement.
{"formula": "SrPd2InSn", "space_group": "P4/nmm", "property": "orbital make-up of the electronic states", "method": {"name": "r²SCAN, with Löwdin's projections of the states", "program": "our DFT code", "known_error": "In our tests on 61 crystals, our DFT code and VASP agreed within 0.05 eV on a centre and 1 point on a share nine times in ten, but another choice of orbitals often changes a share by 10 to 60% of itself, and typically moves a centre by 0.1 eV, or by 0.3 for an early metal's d and 0.7 for a metal's p."}, "notes": ["Our DFT code projects the states on free atoms' orbitals, made orthogonal by Löwdin's method, and our own script averages over energy, so counts and shares are approximate.", "A shell's centre is the mean energy of the middle 80% of its filled states, over all its element's atoms, and its marks are the means around their 10% and 90% points. Its count includes its share of the bonds, so a formally empty shell has one too.", "Energies are from the Fermi level, and states are counted down to −12 eV, or −17 for In 5s, In 5p, Sn 5s and Sn 5p. A shell may have gaps between its marks, so its centre is a mean and needn't be a level. Weight in a distant band can pull a mark far out, and the centre too.", "Densities of states are of both spins, and are converged to about 5%, except beside narrow peaks and in dips. Those at the Fermi level are averaged over about 0.1 eV, so beside a steep edge they take in its tail.", "The rest of the states lies in shells that aren't named, such as most elements' outer s, or in no orbital, as between the atoms. Most metals' empty p shells aren't projected on, so their neighbours' counts and shares take in part of that weight.", "The empty d shell of Sr is projected on for the shares, and not for the counts.", "The d shell of Sr is wide enough to take in part of the neighbours' states, so its weight at the Fermi level can be too high.", "These states are calculated without spin–orbit coupling, which would split In 5p and Sn 5p."], "structure": {"origin_choice": 2, "cell": {"a": 4.642, "c": 10.826}, "sites": [["Sr", "2c", 0.25, 0.25, 0.241], ["Pd", "2a", 0.75, 0.25, 0], ["Pd", "2c", 0.25, 0.25, 0.6345], ["In", "2b", 0.75, 0.25, 0.5], ["Sn", "2c", 0.25, 0.25, 0.8785]], "relaxed_in": "r²SCAN", "starting_structure": "a calculated one from the Open Quantum Materials Database"}, "values": {"filled_shells": {"Pd 4d": {"electrons_per_atom": 9.4, "centre_eV": -3.18, "lower_mark_eV": -4.3, "upper_mark_eV": -2.1}, "In 5s": {"electrons_per_atom": 1.3, "centre_eV": -5.58, "lower_mark_eV": -7.8, "upper_mark_eV": -1.4}, "In 5p": {"electrons_per_atom": 2.2, "centre_eV": -2.63, "lower_mark_eV": -6.2, "upper_mark_eV": -0.3}, "Sn 5s": {"electrons_per_atom": 1.5, "centre_eV": -7.63, "lower_mark_eV": -8.8, "upper_mark_eV": -2.2}, "Sn 5p": {"electrons_per_atom": 3.0, "centre_eV": -2.75, "lower_mark_eV": -4.6, "upper_mark_eV": -0.4}}, "states_at_the_fermi_level_per_eV_per_atom": 0.55, "mean_states_per_eV_per_atom_in_ranges_from_the_fermi_level": {"−1.5 to 0 eV": 0.45, "−0.3 to 0 eV": 0.53, "0 to 0.3 eV": 0.56, "0 to 1.5 eV": 0.42}, "shares_at_the_fermi_level_percent": {"In 5p": 27, "Sn 5p": 23, "Sr 4d": 20, "Pd 4d": 19, "Sn 5s": 2, "In 5s": 2, "the rest": 7}, "states_at_the_fermi_level_per_eV_per_atom_of_its_element": {"Sr 4d": 0.56, "Pd 4d": 0.26, "In 5s": 0.052, "In 5p": 0.73, "Sn 5s": 0.062, "Sn 5p": 0.64}}, "ground_state": {"method": "r²SCAN", "program": "our DFT code", "energy_above_hull_meV_per_atom": 1, "magnetic_order": "none"}, "notes_on_the_results": {"notes": ["Within 1.5 eV of the Fermi level the density of states, per eV and atom and averaged over about 0.1 eV, is highest (0.57) at +0.10 eV. Within 1.5 eV of the Fermi level it is lowest (0.29) at −1.45 eV."]}, "run_times": {"this_property": ["Our DFT code, r²SCAN single point with density of states, 2 runs (10 atoms, 256 k-points, 1,176-point k-mesh for the density of states): 23 to 24 s each on 16 vCPUs (AMD EPYC).", "Of these, the runs added for the analysis of the shells (methods run: r²SCAN) used 6.4 vCPU-minutes.", "Of these, the runs added for the analysis of the Fermi level (methods run: r²SCAN) used 6.1 vCPU-minutes.", "A calculation may also rest on runs that weren't added for it."]}}